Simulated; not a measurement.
{"film": "amorphous In–Si oxide (In:Si = 5:1)", "defect": "an oxygen vacancy", "series": "Oxygen vacancies in amorphous In–Si oxide (In:Si = 5:1), from site to site", "method": "Plane-wave PAW DFT in our DFT code, at the one k-point (¼, ¼, ¼) and at the film's own fixed lattice. r²SCAN found the structures, with the middle of a smooth cutoff at 330 eV in the searches and then at 540 eV. HSE06, DD-PBE0 and HISS are single points at those structures, at 510 eV. DD-PBE0 has 1/ε∞ = 0.274 of exact exchange, by the film's calculated ε∞, and HISS is a double range-separated hybrid. An even number of electrons was relaxed without spin, and then tested for a lower magnetic state in r²SCAN, but in the hybrids only at saddles with a narrow gap. \"HSE06, relaxed\" is no single point, but has each structure converged again in HSE06. At each charge DFT relaxed starting structures about the site, and for a full shell that stayed there a learned potential proposed more. The lowest form at the site was taken, which needn't be the lowest in the cell. Where hops were searched, it then settled, step by step, into any lower minimum that it reaches with its electrons kept, either over less than 0.2 eV or, if that minimum is no hop away, by a way no higher than its lowest hop. Values are for the settled form unless they say otherwise. A vacancy lies at that O site of the perfect film which is left over when all O are matched to those by the least movement, so it can move while trapped electrons stay on some of the same metals. An ionised one often settles at another site, and its main level then includes that move. Annealing, which wasn't done, would let an ionised one find lower sites and the glass close up further about it, and so raise its levels. Where no other start held two electrons, some moved metals or an O by 1 to 3 Å to make room for them, and how fast such a form arises is unknown. A formation energy has the Fermi level at the conduction edge, counts O from ½O₂ and H from ½H₂ at rest, and has Kumagai and Oba's correction for a charge's images. A level (q/q′) is the Fermi level at which those charges tie. Levels are counted from the same method's conduction edge in the perfect cell, with its atoms at rest, so a negative one is in the gap and a positive one in the band. That edge is at Γ, from a 2×2×2 mesh. Electrons that spread over more than a quarter of the atoms are the band's, and give no value. Atoms' shares and charges, lengths and harmonic wavenumbers are r²SCAN's. A free energy adds the ideal gas and three modes for each atom that comes or goes, and no other change in the film's vibrations or edges. To see whether the glass itself had relaxed, each full shell's form was undone, with any missing O put back in the best of up to 25 holes. A form one hop away wasn't, and may include such a gain. It's the end of one of the lowest few hops, and others may end lower. A metal counts as bonded to O and to H within 2.65 and 2.45 Å for In and 2.15 and 1.95 Å for Si. A bond to O is broken or made if it passes that by 0.15 Å on both sides. Coordinates are in Å from the O, the vacant site, the H or the middle of two H.", "film's_making": "The film is modelled by 6 cubic and periodic cells of 155 atoms, with no surface and no hydrogen of their own. They're fully oxidised (In at +3, Si at +4), so no cation dopes them, and they have no carriers. A learned potential cooled each from a melt, at 30 K/ps from 1,900 to 700 K, at no pressure. Its cations began mixed at random, and cells so small can't show whether they would separate. r²SCAN relaxed the cells to zero pressure, though a cube keeps a shear stress, mostly of 1 to 2 GPa, and aged them: it put a vacancy (neutral, and +2) or a proton at each O, or a hydride beside each metal atom, relaxed, undid that and relaxed again, and kept forms that were over 0.04 eV lower with no O–O or metal–metal bond. A wider search can still find lower ones. A sputtered or ALD film isn't made so, and its structure may differ.", "known_errors": "A random sample of defects was repeated, across some tens of amorphous oxides of In or Sn with various other cations. At the same structures, 34 r²SCAN levels differed in VASP by 0.03 eV, and 70 formation energies by 0.05 (root mean squares; 2 and 4% of the gap). From each method's conduction edge, 136 levels lay on average 0.53 eV higher in r²SCAN than in the RPA with G₀W₀'s edge, and 0.38 higher in HSE06 (20 and 14% of G₀W₀'s gap). DD-PBE0's and HISS's differed from the RPA's by 2 and 4% of it (root mean squares), though their gaps are 19 and 23% wider. None of those was a one-electron level, or that of a hydroxyl's own search. The following tests are of the same methods in amorphous In–Ga–Zn oxides, and not in this film. At 34 sites r²SCAN's search was repeated with twice the effort and another seed. Of their 60 forms, 49 kept their energy within 0.05 eV. Seven came out lower, by up to 0.4 eV (about 30% of r²SCAN's gap), and four higher, by up to 0.75. Forms in five compositions were relaxed again in cells eight times as large, in r²SCAN at the lower cutoff and with no new search. Some bare vacancies then gave their electrons to the band, and fell by 0.4 to 1.5 eV (30% of r²SCAN's gap or more), so the small cell can hold forms that a film wouldn't. They were all three neutral ones whose filled level lay within 0.3 eV of the conduction edge, three of 13 from there to 0.7, and seven of nine at +1 within 0.6, but none of 13 deeper forms. With electrons kept at the defect, 39 levels moved by 0.05 eV (root mean square; 4% of that gap), and 81 formation energies by 0.06, but 20 others, in which more than five atoms move over 0.5 Å, by 0.18 (15%). Where the ionised vacancy barely stays at its site, how far it settles depends on the search. ", "lab_check": "Nothing that this method gives for defects in this film has been checked against measurements. Against six measured amorphous oxides with Sn or Mg, HSE06's gaps were on average 31% too narrow, and HISS's and DD-PBE0's 12 and 15% off (root mean squares). What follows is of the same method in oxides of In, Ga and Zn alone. We found no measured thermodynamic level or formation energy of this defect in an amorphous film, so those and their trends with composition are unchecked. In crystalline ZnO, each method makes the vacancy deep, with no stable +1 charge, as is observed. Its filled level's depth there was 32% (1.0 eV) less than its absorption peak's energy in HSE06, which misses our bar of 0.8 eV, and 9 to 11% less in DD-PBE0 and HISS. With no bar set, 53 neutral vacancies' filled levels in amorphous InGaZnO₄ were compared with the mean optical depths of states in two sorts of transistor, which were put down to vacancies only by comparison with DFT. On average HSE06's were 17 and 31% too shallow, DD-PBE0's 36 and 13% too deep, and HISS's within 15%. HSE06's gap of amorphous InGaZnO₄ is 21% under measured ones, and DD-PBE0's and HISS's are 8 to 9% over.", "cell": {"atoms": "In50 Si10 O95", "side_Å": 12.66, "film's_density_g/cm³": 6.14}, "site": "cell 4, site 118 (In4), an O that was chosen at random, apart from its cell's others", "that_O_in_the_perfect_film": {"its_metals_(and_how_many_O_each_has)": "In at 2.09 Å (5 O), In at 2.19 Å (6 O), In at 2.20 Å (6 O), In at 2.62 Å (6 O)", "Bader_charge_e": -1.3, "electron's_potential_energy_over_the_mean_at_O_eV": 0.33, "atoms_within_3.5_Å_xyz": "O 0.00 0.00 0.00; In 2.07 0.32 -0.01; In -0.53 1.90 0.95; In -1.08 -0.54 -1.84; In -2.32 -0.69 1.01; O -2.59 0.56 -0.70; O -1.53 0.69 2.30; O 1.64 2.36 0.05; O 2.21 0.05 2.12; O -2.12 -2.17 -0.53; O -1.01 -2.15 2.07; O 0.60 -1.28 -2.83; In 0.79 -1.41 2.78; O 2.90 -1.20 -1.07; O -0.92 3.18 -0.62; O -0.93 1.24 -3.04"}, "cell's_gap_eV": {"r²SCAN": 1.21, "HSE06": 2.25, "DD-PBE0": 3.18, "HISS": 3.22, "HSE06, relaxed": 2.38}, "calculated_static_permittivity_in_the_correction": 13.7, "charges": [{"charge": "+2", "starting_structures": "28, of which 1 went to another place or bonding", "has_settled_at_another_O_site": {"its_metals_(and_how_many_O_each_has)": "Si at 1.62 Å (4 O), In at 2.08 Å (6 O), In at 2.14 Å (5 O)", "Bader_charge_e": -1.51, "electron's_potential_energy_over_the_mean_at_O_eV": -0.35}, "from_the_chosen_site_Å": 6.39, "film's_change": {"furthest_move": "O by 3.27 Å", "move_over_0.5_Å": "6 O, 2 In and 1 Si", "bonds_broken": "8 In–O", "bonds_made": "9 In–O"}, "atoms_within_3.5_Å_xyz": "O -0.70 1.47 -0.08; In 0.23 0.84 -1.91; O -0.22 -1.28 -1.64; In -0.23 -2.34 0.13; Si -0.20 1.89 1.40; O 1.40 1.67 1.52; O -0.97 0.92 2.41; O 2.22 1.16 -1.42; O -0.75 -1.90 2.11; O 1.62 -2.19 1.42; O -1.95 0.82 -2.31; O -3.12 -0.21 0.27; In -2.74 1.78 -0.53; In -2.65 -1.18 -1.65; In -2.51 -0.59 2.35", "formation_energy_eV": {"r²SCAN": 1.94, "HSE06": 2.14, "DD-PBE0": 2.98, "HISS": 3.33, "HSE06, relaxed": 2.25}, "of_which_the_images'_correction_in_r²SCAN_eV": 0.33, "formation_energy_at_the_chosen_site,_before_it_settles_eV": {"r²SCAN": 3.24, "HSE06": 3.38, "DD-PBE0": 4.21, "HISS": 4.49, "HSE06, relaxed": 3.5}}, {"charge": "+1", "starting_structures": "3, of which 1 gave electrons to the conduction band", "trapped_electrons": {"of_the_highest_filled_level": "In with 4 O has 30% (and gains 0.51 e)"}, "film's_change": {"furthest_move": "O by 0.83 Å", "move_over_0.5_Å": "2 O and 2 In", "bonds_broken": "1 In–O", "bonds_made": "2 In–O"}, "trapped_electrons'_Kohn–Sham_level_eV": {"r²SCAN": -0.75, "HSE06": -1.24, "DD-PBE0": -2.06, "HISS": -1.77, "HSE06, relaxed": -1.45}, "formation_energy_eV": {"r²SCAN": 3.36, "HSE06": 3.43, "DD-PBE0": 3.9, "HISS": 4.39, "HSE06, relaxed": 3.45}, "of_which_the_images'_correction_in_r²SCAN_eV": 0.12}, {"charge": "0", "starting_structures": "34, of which 8 gave electrons to the conduction band", "trapped_electrons": {"of_the_highest_filled_level": "In with 3 O has 31% (and gains 0.93 e)"}, "film's_change": {"furthest_move": "O by 0.84 Å", "move_over_0.5_Å": "1 O and 1 In", "bonds_broken": "1 In–O", "bonds_made": "1 In–O"}, "atoms_within_3.5_Å_xyz": "In 1.35 0.00 -0.12; In -0.45 2.05 0.99; O -1.33 0.62 2.18; In -1.35 -0.66 -2.15; O -2.47 0.53 -0.75; In -2.38 -0.69 0.98; O 1.60 2.21 -0.01; O 0.57 -1.27 -2.68; O 2.20 0.07 2.10; O -2.12 -2.18 -0.59; O -1.01 -2.13 2.02; In 0.80 -1.39 2.76; O 2.89 -1.08 -1.04; O -0.90 3.21 -0.63; O -0.95 1.24 -3.07", "trapped_electrons'_Kohn–Sham_level_eV": {"r²SCAN": -0.63, "HSE06": -1.11, "DD-PBE0": -1.91, "HISS": -1.54, "HSE06, relaxed": -1.23}, "formation_energy_eV": {"r²SCAN": 3.01, "HSE06": 2.75, "DD-PBE0": 2.83, "HISS": 3.27, "HSE06, relaxed": 2.78}}], "level_(+2/0)_from_the_conduction_edge_eV": {"r²SCAN": 0.53, "HSE06": 0.31, "DD-PBE0": -0.08, "HISS": -0.03, "HSE06, relaxed": 0.26}, "stable_charge_at_the_conduction_edge,_before_any_hop": {"r²SCAN": "+2", "HSE06": "+2", "DD-PBE0": "0", "HISS": "0", "HSE06, relaxed": "+2"}, "those_methods_agree_on_it": false, "levels_with_every_charge_at_the_chosen_site_eV": {"(+2/0)": {"r²SCAN": -0.12, "HSE06": -0.31, "DD-PBE0": -0.69, "HISS": -0.61, "HSE06, relaxed": -0.36}, "(+2/+1)": {"r²SCAN": 0.12, "HSE06": 0.05, "DD-PBE0": -0.3, "HISS": -0.11, "HSE06, relaxed": -0.04}, "(+1/0)": {"r²SCAN": -0.36, "HSE06": -0.67, "DD-PBE0": -1.08, "HISS": -1.12, "HSE06, relaxed": -0.67}}, "correlation_energy_U_there,_the_second_electron's_level_less_the_first's_eV": {"r²SCAN": -0.47, "HSE06": -0.72, "DD-PBE0": -0.78, "HISS": -1.01, "HSE06, relaxed": -0.63}, "note_on_the_runs": "A run of rough relaxations has up to four, with the time of all and the steps of the longest.", "run_times": ["rough r²SCAN relaxations of a search, in our DFT code, 35 runs (154 to 155 atoms): 63 to 1,123 s each on 4 vCPUs (AMD EPYC, AMD EPYC 9755, Intel Xeon).", "relaxations with a learned potential, and not DFT, 2 runs (154 atoms): 7 s each on one shared H100.", "r²SCAN relaxation and single point, in our DFT code, 6 runs (154 to 155 atoms): 142 to 468 s each on 8 vCPUs (AMD EPYC, Intel Xeon).", "single points in HSE06, DD-PBE0, HISS, with the search for lower states, in our DFT code, 5 runs (154 to 155 atoms): 38 to 122 s each on one H100.", "HSE06 relaxation and single point, in our DFT code, 5 runs (154 to 155 atoms): 20 to 52 s each on one H100.", "the molecule O₂ in each method, in our DFT code (2 atoms): 195 s on 8 vCPUs (AMD EPYC).", "r²SCAN force constants by finite differences, in our DFT code (155 atoms): 381 s on 8 vCPUs (Intel Xeon).", "single points in r²SCAN, HSE06, DD-PBE0, HISS, with the search for lower states, in our DFT code (155 atoms): 109 s on one H100.", "single points in HSE06, with the search for lower states, in our DFT code (155 atoms): 34 s on one H100."]}